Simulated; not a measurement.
{"formula": "HfZn2Al", "space_group": "P4/mmm", "property": "orbital make-up of the electronic states", "method": {"name": "r²SCAN, with Löwdin's projections of the states", "program": "our DFT code", "known_error": "In our tests on 61 crystals, our DFT code and VASP agreed within 0.05 eV on a centre and 1 point on a share nine times in ten, but another choice of orbitals often changes a share by 10 to 60% of itself, and typically moves a centre by 0.1 eV, or by 0.3 for an early metal's d and 0.7 for a metal's p."}, "notes": ["Our DFT code projects the states on free atoms' orbitals, made orthogonal by Löwdin's method, and our own script averages over energy, so counts and shares are approximate.", "A shell's centre is the mean energy of the middle 80% of its filled states, over all its element's atoms, and its marks are the means around their 10% and 90% points. Its count includes its share of the bonds, so a formally empty shell has one too.", "In our tests against measurement (in arXiv:1505.05245 and arXiv:2007.11150), r²SCAN put the d states of Zn and Cd 1.6 to 3.2 eV too high.", "Energies are from the Fermi level, and states are counted down to −17 eV. A shell may have gaps between its marks, so its centre is a mean and needn't be a level. Weight in a distant band can pull a mark far out, and the centre too.", "Densities of states are of both spins, and are converged to about 5%, except beside narrow peaks and in dips. Those at the Fermi level are averaged over about 0.1 eV, so beside a steep edge they take in its tail.", "The rest of the states lies in shells that aren't named, such as most elements' outer s, or in no orbital, as between the atoms. Most metals' empty p shells aren't projected on, so their neighbours' counts and shares take in part of that weight.", "These states are calculated without spin–orbit coupling, which would split Hf 5d."], "values": {"filled_shells": {"Hf 5d": {"electrons_per_atom": 3.9, "centre_eV": -2.08, "lower_mark_eV": -6.0, "upper_mark_eV": -0.5}, "Zn 3d": {"electrons_per_atom": 9.9, "centre_eV": -7.37, "lower_mark_eV": -7.7, "upper_mark_eV": -7.0}, "Al 3p": {"electrons_per_atom": 2.7, "centre_eV": -3.28, "lower_mark_eV": -7.4, "upper_mark_eV": -0.8}}, "states_at_the_fermi_level_per_eV_per_atom": 0.27, "mean_states_per_eV_per_atom_in_ranges_from_the_fermi_level": {"−1.5 to 0 eV": 0.52, "−0.3 to 0 eV": 0.27, "0 to 0.3 eV": 0.27, "0 to 1.5 eV": 0.23}, "shares_at_the_fermi_level_percent": {"Hf 5d": 65, "Al 3p": 15, "Zn 3d": 2, "the rest": 18}, "states_at_the_fermi_level_per_eV_per_atom_of_its_element": {"Hf 5d": 0.7, "Zn 3d": 0.011, "Al 3p": 0.16}}, "structure": {"cell": {"a": 3.996, "c": 4.037}, "sites": [["Hf", "1a", 0, 0, 0], ["Zn", "2e", 0, 0.5, 0.5], ["Al", "1c", 0.5, 0.5, 0]], "relaxed_in": "r²SCAN", "starting_structure": "a calculated one, made by putting other elements into a structure from the Materials Project or the Crystallography Open Database and relaxing it with the learned potential PET-OMat"}, "ground_state": {"method": "r²SCAN", "program": "our DFT code", "energy_above_hull_meV_per_atom": 0, "magnetic_order": "none"}, "notes_on_the_results": {"notes": ["Within 1.5 eV of the Fermi level the density of states, per eV and atom and averaged over about 0.1 eV, is highest (0.73) at −1.00 eV. It stays above half of that from −2.78 to −0.43 eV, which reaches beyond those 1.5 eV. Within 1.5 eV of the Fermi level it is lowest (0.17) at +1.30 eV."]}, "run_times": {"this_property": ["Our DFT code, r²SCAN single point with density of states (4 atoms, 9×9×9 k-mesh, 4,624-point k-mesh for the density of states): 19 s on 4 vCPUs (AMD EPYC)."]}}